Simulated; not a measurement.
{"formula": "C5H6LiN3O3", "space_group": "P2_1/c", "property": "refractive index and optical absorption", "method": {"name": "r²SCAN+rVV10 by independent particles, moved to HSE06's gap, without excitons, local fields, phonons or spin–orbit coupling", "program": "dft", "known_error": "In our tests on 54 crystals with direct gaps over 1.2 eV, it missed the refractive index measured below the gap by 3% on average, while Abbe numbers were about a quarter too high, and absorption near the edge was often only half the measured."}, "notes": ["Local fields would lower the index and the absorption most for light polarised perpendicular to its chains.", "The onsets share the error of HSE06's gap. In our tests on 150 semiconductors to which it gave 1 to 4 eV, HSE06 missed the measured gap by 0.3 eV on average, and was up to about 1 eV too narrow in ionic ones.", "Coordinates of k are in the reciprocal axes of the conventional cell.", "The remaining notes are on the crystal's structure and ground state.", "The gap in r²SCAN+rVV10 is typically 20 to 30% too narrow, by our tests."], "values": {"refractive_index_at_long_wavelengths": 1.81, "electronic_permittivity": 3.26, "refractive_index_at_589_nm": 1.87, "refractive_index_at_589_nm_by_polarisation": {"along b": 1.62, "at 43° from a": 1.94, "at 27° from c": 2.03}, "birefringence_at_long_wavelengths": 0.346, "birefringence_at_589_nm": 0.416, "abbe_number": 15, "onset_of_direct_absorption_at_1_per_μm_eV": 3.74, "onset_above_band_gap_eV": 0.13, "onset_of_direct_absorption_at_10_per_μm_eV": 3.74, "direct_absorption_at_589_nm_per_μm": 0, "efficiency_of_an_ideal_solar_cell_0.5_μm_thick_by_direct_absorption_percent": 0.4}, "structure": {"cell": {"a": 14.225, "b": 3.459, "c": 13.005, "beta": 106.45}, "sites": [["Li", "4e", 0.0669, 0.105, 0.4407], ["C", "4e", 0.1624, 0.6446, 0.1479], ["C", "4e", 0.2465, 0.5359, 0.1052], ["C", "4e", 0.2907, 0.2113, 0.4618], ["C", "4e", 0.3475, 0.5777, 0.1635], ["C", "4e", 0.3886, 0.1737, 0.5189], ["O", "4e", 0.0604, 0.5936, 0.3522], ["O", "4e", 0.078, 0.5733, 0.088], ["O", "4e", 0.1805, 0.7022, 0.7397], ["N", "4e", 0.2211, 0.1068, 0.5065], ["N", "4e", 0.376, 0.7194, 0.2635], ["N", "4e", 0.4176, 0.033, 0.618], ["H", "4e", -0.0077, 0.6268, 0.3123], ["H", "4e", 0.1014, 0.6681, 0.3046], ["H", "4e", 0.2676, 0.1725, 0.8812], ["H", "4e", 0.3218, 0.6691, 0.791], ["H", "4e", 0.4455, 0.2605, 0.4827], ["H", "4e", 0.4472, 0.8021, 0.2964]], "relaxed_in": "r²SCAN+rVV10", "starting_structure": "a measured one from the Crystallography Open Database"}, "ground_state": {"method": "r²SCAN+rVV10", "program": "dft", "energy_above_hull_meV_per_atom": 141, "magnetic_order": "none"}, "notes_on_the_results": {"notes": ["Every transition is moved up by 0.83 eV, which makes the least direct gap 3.74 eV, as in HSE06. The band gap in HSE06 is 3.61 eV, and without phonons nothing is absorbed between the two.", "The transition across r²SCAN+rVV10's least direct gap, at the zone-boundary point k = (0, 0.5, 0), is weak: its Kane energy 2|p|²/m is 0.33 eV, as a mean over polarisations. Several states lie at each end, and the Kane energy is summed over those at one end. The first transition at that point whose mean Kane energy is 1 eV or more lies 1.31 eV higher. But absorption is strong just above that gap, so the transition across the least direct gap doesn't describe the edge.", "The polarisations' onsets lie close together: their spread, from where one reaches 1 per μm to where all do, is 0.01 eV.", "Up to 11 eV, the mean ε₂, smoothed by 0.1 eV, has 6 peaks, of which the lowest in energy and the most prominent are 5.5 at 3.9 eV, 4.4 at 5.2 eV, 3.4 at 7.6 eV and 2.1 at 8.3 eV.", "The remaining notes are on the crystal's structure and ground state.", "Its volume ends 6% smaller than in the measured structure from which it began. The calculation leaves out thermal and zero-point expansion."]}, "run_times": {"this_property": ["HSE06 single point with band energies (72 atoms, 24 k-points, bands at 5 k-points): 44 s on 32 vCPUs (AMD EPYC).", "r²SCAN+rVV10 single point with independent-particle optics (72 atoms, 30 k-points, 283 bands, k·p interpolation between the k-points): 43 s on 16 vCPUs (AMD EPYC).", "r²SCAN+rVV10 single point with independent-particle optics (72 atoms, 30 k-points, 1 k-point for the optics, 97 empty bands): 36 s on 16 vCPUs (AMD EPYC).", "Together these used 45 vCPU-minutes."]}}